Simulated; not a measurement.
{"formula": "Pd3Se", "space_group": "Cmcm", "property": "electric field gradients and quadrupole couplings", "method": {"name": "r²SCAN", "program": "dft", "known_error": "In our tests on 74 crystals, 83 quadrupole couplings of various elements lay typically 10% from the measured ones, and within 25% four times in five, though small ones can be far off."}, "notes": ["The gradients are for atoms at rest. Vzz is the tensor's principal value of largest size. A site's number counts its element's sites in the structure's order."], "caution": "Some of these results are doubtful; see the notes after them.", "values": {"sites": {"Pd1": {"Vzz_1e21_V_per_m2": null}, "Pd2": {"Vzz_1e21_V_per_m2": null}, "Se": {"Vzz_1e21_V_per_m2": 6.86, "asymmetry": 0.36, "Vzz_axis": "along a"}}}, "structure": {"cell": {"a": 7.689, "b": 5.586, "c": 6.205}, "sites": [["Pd", "4a", 0, 0, 0], ["Pd", "8g", 0.1978, 0.3225, 0.25], ["Se", "4c", 0, 0.6691, 0.25]], "relaxed_in": "r²SCAN", "starting_structure": "a calculated one from the Alexandria database"}, "ground_state": {"method": "r²SCAN", "program": "dft", "energy_above_hull_meV_per_atom": 20, "magnetic_order": "none"}, "notes_on_the_results": {"notes": ["In 10²¹ V/m², Vzz comes out as +6.74 (asymmetry 0.24) at Pd1 and +5.95 (asymmetry 0.16) at Pd2. That isn't given as a value, since it's what is left of large parts that cancel, on which our codes have disagreed.", "By Löwdin's projections, Se's p orbital along the axis of Vzz holds 1.37 electrons, and the two across it 1.44 each on average. These counts move charge from anions to cations, so they compare only between sites with like neighbours, and to about 0.03 electron. In our tests an imbalance of under 0.2 electron followed the gradient poorly."]}, "run_times": {"this_property": ["r²SCAN single point with electric field gradients, 2 runs (8 atoms): 12 s (1,344 k-points) and 22 s (3,168 k-points) on 16 vCPUs (AMD EPYC).", "r²SCAN single point (8 atoms, 648 k-points): 37 s on 4 vCPUs (AMD EPYC).", "Together these used 12 vCPU-minutes."]}}